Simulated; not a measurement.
{"formula": "La3Ni2Si4", "space_group": "C2/m", "property": "Bader charges", "method": {"name": "r²SCAN, with Bader's analysis of the density", "program": "our DFT code", "known_error": "In our tests on over 100 crystals, our DFT code's and VASP's mean charges of an element differed by 0.01 e in the median, and by about 0.3 e at most, in perchlorates, where our DFT code's match a calculation with all the electrons."}, "notes": ["Sites are numbered by element in the order of the structure's list, and are given only where an element's atoms differ by 0.05 e or more.", "A Bader charge is not an oxidation state: in a salt it's usually smaller, and in an alloy it also counts how the atoms share the space.", "Our own script averages the atoms' charges, and gives any maximum of the density on a bond between two like atoms of a non-metal or metalloid to those atoms.", "Electrons between the atoms, as in an electride, count as an atom's unless the density has a maximum there."], "structure": {"cell": {"a": 11.43, "b": 4.06, "c": 8.401, "beta": 110.26}, "sites": [["La", "2a", 0, 0, 0], ["La", "4i", 0.3956, 0, 0.3248], ["Ni", "4i", 0.3159, 0, 0.6821], ["Si", "4i", 0.1461, 0, 0.4122], ["Si", "4i", 0.275, 0, 0.9317]], "relaxed_in": "r²SCAN", "starting_structure": "a guess, made by putting other elements into a structure that a learned potential had relaxed, and scaling its cell"}, "values": {"mean_charges_e": {"La": 1.37, "Ni": -0.8, "Si": -0.63}, "charges_of_unlike_sites_e": {"La1": 1.43, "La2": 1.35, "Si1": -0.47, "Si2": -0.79}, "mean_basin_volumes_Å3": {"La": 22.2, "Ni": 16.5, "Si": 20.8}}, "ground_state": {"method": "r²SCAN", "program": "our DFT code", "energy_above_hull_meV_per_atom": 70, "magnetic_order": "none"}, "notes_on_the_results": {"notes": ["The remaining notes are on the crystal's structure and ground state.", "Another structure of this formula, one from Alexandria in space group C2/m too but with its atoms arranged differently, lies 52 meV per atom below the crystal."]}, "run_times": {"this_property": ["Our DFT code, r²SCAN single point with Bader charges (9 atoms, 480 k-points): 7 s on 16 vCPUs (AMD EPYC)."]}}